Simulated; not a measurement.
{"formula": "BaCaAu3", "space_group": "Cmcm", "property": "orbital make-up of the electronic states", "method": {"name": "r²SCAN, with Löwdin's projections of the states", "program": "our DFT code", "known_error": "In our tests on 61 crystals, our DFT code and VASP agreed within 0.05 eV on a centre and 1 point on a share nine times in ten, but another choice of orbitals often changes a share by 10 to 60% of itself, and typically moves a centre by 0.1 eV, or by 0.3 for an early metal's d and 0.7 for a metal's p."}, "notes": ["Our DFT code projects the states on free atoms' orbitals, made orthogonal by Löwdin's method, and our own script averages over energy, so counts and shares are approximate.", "A shell's centre is the mean energy of the middle 80% of its filled states, over all its element's atoms, and its marks are the means around their 10% and 90% points. Its count includes its share of the bonds, so a formally empty shell has one too.", "Energies are from the Fermi level, and states are counted down to −12 eV, or −17 for Ba 5p. A shell may have gaps between its marks, so its centre is a mean and needn't be a level. Weight in a distant band can pull a mark far out, and the centre too.", "Densities of states are of both spins, and are converged to about 5%, except beside narrow peaks and in dips. Those at the Fermi level are averaged over about 0.1 eV, so beside a steep edge they take in its tail.", "The empty d shells of Ba and Ca are projected on for the shares, and not for the counts.", "The d shells of Ba and Ca are wide enough to take in part of the neighbours' states, so their weight at the Fermi level can be too high.", "These states are calculated without spin–orbit coupling, which would split Au 5d and Ba 5p."], "caution": "Some of these results are doubtful; see the notes after them.", "structure": {"cell": {"a": 4.114, "b": 28.327, "c": 4.659}, "sites": [["Ba", "4c", 0, 0.0754, 0.25], ["Ca", "4c", 0, 0.793, 0.25], ["Au", "4c", 0, 0.3727, 0.25], ["Au", "4c", 0, 0.4725, 0.25], ["Au", "4c", 0, 0.6859, 0.25]], "relaxed_in": "r²SCAN", "starting_structure": "a calculated one from the Alexandria database"}, "values": {"filled_shells": {"Ba 5p": {"electrons_per_atom": 6.0, "centre_eV": -13.96, "lower_mark_eV": -14.2, "upper_mark_eV": -13.6}, "Au 5d": {"electrons_per_atom": 9.8, "centre_eV": -4.51, "lower_mark_eV": -5.5, "upper_mark_eV": -3.4}}, "states_at_the_fermi_level_per_eV_per_atom": 0.41, "mean_states_per_eV_per_atom_in_ranges_from_the_fermi_level": {"−1.5 to 0 eV": 0.26, "−0.3 to 0 eV": 0.44, "0 to 0.3 eV": 0.39, "0 to 1.5 eV": 0.62}, "shares_at_the_fermi_level_percent": {"Ba 5d": 26, "Ca 3d": 17, "Au 5d": 6, "the rest": 51}, "states_at_the_fermi_level_per_eV_per_atom_of_its_element": {"Ba 5d": 0.54, "Ca 3d": 0.36, "Au 5d": 0.039}}, "ground_state": {"method": "r²SCAN", "program": "our DFT code", "energy_above_hull_meV_per_atom": 11, "magnetic_order": "none"}, "notes_on_the_results": {"notes": ["Within 1.5 eV of the Fermi level the density of states, per eV and atom and averaged over about 0.1 eV, is highest (0.78) at +1.30 eV. Within 1.5 eV of the Fermi level it is lowest (0.15) at −1.05 eV.", "The rest of the states lies in shells that aren't named, such as most elements' outer s, or in no orbital, as between the atoms. At the Fermi level it is so large that the named shells are a poor description. Most metals' empty p shells aren't projected on, so their neighbours' counts and shares take in part of that weight."]}, "run_times": {"this_property": ["Our DFT code, r²SCAN single point with density of states, 2 runs (10 atoms, 648 k-points, 3,584-point k-mesh for the density of states): 85 to 94 s each on 16 vCPUs (AMD EPYC).", "Of these, the runs added for the analysis of the shells (methods run: r²SCAN) used 25 vCPU-minutes.", "Of these, the runs added for the analysis of the Fermi level (methods run: r²SCAN) used 23 vCPU-minutes.", "A calculation may also rest on runs that weren't added for it."]}}